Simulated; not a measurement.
{"subject": "A step of wet etching: the Si–O bond of Si(OH)₃–OSiH₃, attacked in water by HF, with 3 further water molecules", "context": "The cluster is a free molecule that stands for one site of SiO₂, with no lattice to hold it. The etchant is met in dilute HF. Clusters and etchants are crossed systematically, so this needn't be a workable etch, and one step's rate isn't a film's etch rate.", "cluster_smiles": "O[Si:1](O)(O)[O:2][SiH3]", "etchant_smiles": "[FH:3]", "numbered_atoms": "1 is the centre, 2 leaves it, and 3 or an atom like it attacks. Protons on N, O, S and halogens are free to move, so the names are of the starting forms.", "total_charge": 0, "method": {"search": "A learned potential (OrbMol-v2), with a correction for the solvent that we fitted to DFT, searched at random for the complexes, intermediates and saddles, with protons passing directly or by way of the other molecules. It kept only paths on which the named etchant breaks the named bond, though a water may bind the centre too, and which leave the cluster's other bonds whole. So an attack by another of the molecules, on another bond or on a capping group may be faster. Most of that search ran on a quicker network that we taught to copy the potential, which then refined the lowest. All structures are closed shells, so no path by way of radicals, or of the solid's own electrons and holes, was searched.", "structures_and_vibrations": "B3LYP-D4 in PySCF, in a C-PCM continuum of water with SMD's radii (but at least 2 Å for metals), then converged the lowest candidates, followed each saddle downhill to both its ends by relaxations in short steps, and gave the vibrations, by differences of its forces. Its basis is def2-SVP on H to F, and def2-TZVP on heavier atoms without the main groups' f functions, with diffuse functions on N, chalcogens and halogens. Every structure, vibration and energy here is from DFT or beyond. ", "energies": "Final energies are single points by PySCF, in the def2-TZVPD basis with density fitting, in SMD's continuum of water at 25 °C, with SMD18's radii for Br and I and at least 2 Å for each metal. Elements past Kr have def2's scalar-relativistic core potentials, and there is no other relativity, no spin–orbit coupling and no counterpoise correction. The second continuum is C-PCM, with 1.2 times the van der Waals radii (1.32 Å for H, and at least 2.4 Å for metals) and no surface tensions. The values in a vacuum are on the same structures. There most ions with two or more negative charges don't bind their last electrons, which only the basis holds in. CCSD(T) is a composite estimate of its basis limit in a vacuum, with ωB97M-V's solvation energy added: Hartree–Fock in quadruple zeta, MP2's correlation extrapolated from triple and quadruple zeta (both by PySCF), and Psi4's DLPNO-CCSD(T) less its local MP2 in triple zeta, with its normal cut-offs, but for a tight one on pairs and looser ones on triples. The bases are jun-cc-pV(n+d)Z for H, B to F and Al to Cl, cc-pwCVnZ for the d block, and aug-cc-pwCVnZ less its highest diffuse shell for the heavier p block, with core potentials from Cu on. The d block's outer cores and the heavier p block's d shells are correlated, and other cores are frozen. On 14 small reactions of ours, the local approximation was 0.014 eV (0.6% of their mean size) from canonical CCSD(T) on average, and at most 0.04 eV (3%), and bound every complex a little too weakly.", "charges_and_bond_orders": "Charges, Wiberg's bond orders (both in intrinsic atomic orbitals) and frontier levels are ωB97M-V's in SMD. Atoms are numbered by their lines in that point's own structure, and angles are in degrees.", "free_energies": "A free energy adds to each method's energy the zero-point and thermal terms of a rigid rotor and harmonic oscillator, with Grimme's free-rotor entropy for soft modes, at 1 mol/L. Each state is the lowest arrangement that was found for it, with no symmetry number or entropy of conformers, so values are for one bond. Changes of conformer and of hydrogen bonds, the moves of protons away from an intermediate's centre or within the reactants' and products' complexes, and a metal's uptake of water are all taken to be fast.", "barriers_and_rates": "The barrier is the largest rise in free energy along the path, from the separate reactants, their complex, or any intermediate that is reached before that rise's top. B3LYP-D4, with estimated thermal terms, judges which minima off the path are so reached. But where such a minimum seemed deep enough to raise the barrier, and its way in lay within about 30 kJ/mol of that top, ωB97M-V at 25 °C settles it for all methods. Every method's barrier is along the path that is lowest by ωB97M-V, which needn't be its own lowest. Rates are Eyring's, with no tunnelling or recrossing. The continuum is that of pure water at 25 °C at every temperature, which is a rough stand-in for a hot or concentrated bath, and its own entropy is counted in the energy. Bringing molecules together costs a gas's entropy here, so a barrier from the separate reactants probably grows too fast with temperature, by roughly 15 kJ/mol in 100 K, and these rates give no reliable activation energy."}, "known_errors": "These calculations missed their check against measurements, in every method. On 31 measured rates of molecules in water, ωB97M-V's barriers are 13 kJ/mol (17%) off on average, which is over a hundredfold in rate. It orders 49 of 53 clearly different pairs of molecules' rates rightly, but its differences are about as far off as the measured ones are large. Against 19 etch rates of Si, Ge and their compounds, each taken as one site's barrier, it's 27 kJ/mol (30%) off, and orders only 16 of 21 clear pairs rightly, so it doesn't predict selectivities. Its 22 activation energies are 30 kJ/mol (51%) too low on average. No molecule tested an oxidation, fluoride's attack on Si, or any bond of Si or Ge but Si–O, and nothing tested HfO₂, ZrO₂, a low-k film or any III–V compound but AlN. For Si–O bonds, ωB97M-V's barriers are 13 kJ/mol (19%) too high on average for four methylsiloxanes with H₃O⁺ and OH⁻, but 30 (30%) too low against six etch rates of silica. In our own tests, three new searches in place of the one, with an earlier and less thorough way of following them up, moved 102 barriers by 4 kJ/mol (6%) on average, 13 of them by over 10, and by at most 26. Converging and vibrating the structures again in a triple-zeta basis on every atom moved 21 smaller cases' barriers by 1.2 kJ/mol (1.4%) on average, and by at most 4. The forces leave out the grid's response. Adding it, on a finer grid, moved 34 structures' free energies by 0.3 kJ/mol on average (0.4% of a typical barrier), and by at most 3.", "separate_reactants": {"about": "The zero of every level is the cluster alone at 1 mol/L, and the etchant together with its waters at 1 mol/L, each in the continuum.", "cluster": {"centre": "Si2", "centre's_charge": 1.97, "centre's_neighbours": [{"atoms": "Si2–O5", "group": "O(Si), which leaves", "length_ang": 1.618, "bond_order": 0.72, "charge": -1.03, "hydrogen_bonds_accepted": 0}, {"atoms": "Si2–O1", "group": "OH", "length_ang": 1.633, "bond_order": 0.75, "charge": -0.91, "hydrogen_bonds_accepted": 0, "angle_from_the_leaving_atom": 112}, {"atoms": "Si2–O3", "group": "OH", "length_ang": 1.638, "bond_order": 0.75, "charge": -0.92, "hydrogen_bonds_accepted": 0, "angle_from_the_leaving_atom": 105}, {"atoms": "Si2–O4", "group": "OH", "length_ang": 1.633, "bond_order": 0.75, "charge": -0.91, "hydrogen_bonds_accepted": 0, "angle_from_the_leaving_atom": 112}], "highest_filled_eV": -11.136, "lowest_empty_eV": 0.59}, "etchant_with_its_waters": {"molecules": "HF + 3 H₂O", "highest_filled_eV": -11.694}}, "mechanism": "associative: the centre takes a new group, and the bond breaks afterwards", "lowest_path_found": [{"point": "the reactants' complex", "molecules": "Si₂H₆O₄ + HF + 3 H₂O", "free_energy_at_25_C_kJ_per_mol": {"ωB97M-V": 18.7, "PBE0-D3(BJ)": 12.3, "r²SCAN-D4": 10.9, "LC-ωPBE-D3(BJ)": 18.1, "CCSD(T)": 22.3, "ωB97M-V in C-PCM": 19.2}, "energy_without_thermal_terms_by_ωB97M-V_kJ_per_mol": -35.7, "centre": "Si2", "centre's_charge": 1.95, "centre's_neighbours": [{"atoms": "Si2–O5", "group": "O(Si), which leaves", "length_ang": 1.62, "bond_order": 0.72, "charge": -1.02, "hydrogen_bonds_accepted": 0}, {"atoms": "Si2–O1", "group": "OH", "length_ang": 1.653, "bond_order": 0.7, "charge": -0.89, "hydrogen_bonds_accepted": 1, "angle_from_the_leaving_atom": 110}, {"atoms": "Si2–O3", "group": "OH", "length_ang": 1.624, "bond_order": 0.77, "charge": -0.94, "hydrogen_bonds_accepted": 0, "angle_from_the_leaving_atom": 108}, {"atoms": "Si2–O4", "group": "OH", "length_ang": 1.626, "bond_order": 0.78, "charge": -0.93, "hydrogen_bonds_accepted": 0, "angle_from_the_leaving_atom": 106}]}, {"point": "saddle 1", "what": "Between the two ends of its descents, Si2–F7 forms, H17 moves from F7 to O8 and H19 moves from O8 to O10.", "unstable_mode_per_cm": "139i", "that_mode_mostly_changes": ["Si2–F7", "F7–H17"], "free_energy_at_25_C_kJ_per_mol": {"ωB97M-V": 56.7, "PBE0-D3(BJ)": 58.3, "r²SCAN-D4": 49.1, "LC-ωPBE-D3(BJ)": 59.0, "CCSD(T)": 66.8, "ωB97M-V in C-PCM": 67.5}, "energy_without_thermal_terms_by_ωB97M-V_kJ_per_mol": -8.3, "centre": "Si2", "centre's_charge": 1.9, "centre's_neighbours": [{"atoms": "Si2–O5", "group": "O(Si), which leaves", "length_ang": 1.674, "bond_order": 0.63, "charge": -1.04, "hydrogen_bonds_accepted": 0}, {"atoms": "Si2–O1", "group": "OH", "length_ang": 1.671, "bond_order": 0.68, "charge": -0.88, "hydrogen_bonds_accepted": 1, "angle_from_the_leaving_atom": 96}, {"atoms": "Si2–O3", "group": "OH", "length_ang": 1.655, "bond_order": 0.73, "charge": -0.92, "hydrogen_bonds_accepted": 0, "angle_from_the_leaving_atom": 97}, {"atoms": "Si2–O4", "group": "OH", "length_ang": 1.659, "bond_order": 0.72, "charge": -0.91, "hydrogen_bonds_accepted": 0, "angle_from_the_leaving_atom": 97}, {"atoms": "Si2–F7", "group": "F", "length_ang": 2.078, "bond_order": 0.27, "charge": -0.63, "hydrogen_bonds_accepted": 1, "angle_from_the_leaving_atom": 179}], "other_changing_bonds": [{"atoms": "F7–H17", "length_ang": 1.382, "bond_order": 0.22}, {"atoms": "O8–H17", "length_ang": 1.051, "bond_order": 0.6}, {"atoms": "O8–H19", "length_ang": 1.068, "bond_order": 0.58}, {"atoms": "O10–H19", "length_ang": 1.423, "bond_order": 0.25}]}, {"point": "intermediate 1", "what": "an adduct", "molecules": "Si₂H₆O₄F⁻ + H₃O⁺ + 2 H₂O", "free_energy_at_25_C_kJ_per_mol": {"ωB97M-V": 36.4, "PBE0-D3(BJ)": 35.3, "r²SCAN-D4": 26.3, "LC-ωPBE-D3(BJ)": 38.7, "CCSD(T)": 42.7, "ωB97M-V in C-PCM": 39.2}, "energy_without_thermal_terms_by_ωB97M-V_kJ_per_mol": -34.2, "centre": "Si2", "centre's_charge": 1.91, "centre's_neighbours": [{"atoms": "Si2–O5", "group": "O(Si), which leaves", "length_ang": 1.668, "bond_order": 0.67, "charge": -1.03, "hydrogen_bonds_accepted": 0}, {"atoms": "Si2–O1", "group": "OH", "length_ang": 1.688, "bond_order": 0.67, "charge": -0.88, "hydrogen_bonds_accepted": 1, "angle_from_the_leaving_atom": 118}, {"atoms": "Si2–O3", "group": "OH", "length_ang": 1.684, "bond_order": 0.68, "charge": -0.88, "hydrogen_bonds_accepted": 1, "angle_from_the_leaving_atom": 122}, {"atoms": "Si2–O4", "group": "OH", "length_ang": 1.774, "bond_order": 0.52, "charge": -0.84, "hydrogen_bonds_accepted": 1, "angle_from_the_leaving_atom": 91}, {"atoms": "Si2–F7", "group": "F", "length_ang": 1.746, "bond_order": 0.47, "charge": -0.65, "hydrogen_bonds_accepted": 0, "angle_from_the_leaving_atom": 91}]}, {"point": "saddle 2", "what": "Between the two ends of its descents, H17 moves from O8 to O5.", "unstable_mode_per_cm": "513i", "that_mode_mostly_changes": ["O5–H17", "O8–H17"], "free_energy_at_25_C_kJ_per_mol": {"ωB97M-V": 40.1, "PBE0-D3(BJ)": 40.1, "r²SCAN-D4": 32.3, "LC-ωPBE-D3(BJ)": 39.9, "CCSD(T)": 47.7, "ωB97M-V in C-PCM": 42.4}, "energy_without_thermal_terms_by_ωB97M-V_kJ_per_mol": -23.9, "note": "By ωB97M-V, with the thermal terms, it lies under a neighbouring minimum, and so is no barrier from that side.", "centre": "Si2", "centre's_charge": 1.92, "centre's_neighbours": [{"atoms": "Si2–O5", "group": "O(Si), which leaves", "length_ang": 1.822, "bond_order": 0.44, "charge": -0.92, "hydrogen_bonds_accepted": 1}, {"atoms": "Si2–O1", "group": "OH", "length_ang": 1.669, "bond_order": 0.71, "charge": -0.92, "hydrogen_bonds_accepted": 0, "angle_from_the_leaving_atom": 88}, {"atoms": "Si2–O3", "group": "OH", "length_ang": 1.67, "bond_order": 0.7, "charge": -0.91, "hydrogen_bonds_accepted": 0, "angle_from_the_leaving_atom": 87}, {"atoms": "Si2–O4", "group": "OH", "length_ang": 1.681, "bond_order": 0.67, "charge": -0.88, "hydrogen_bonds_accepted": 1, "angle_from_the_leaving_atom": 89}, {"atoms": "Si2–F7", "group": "F", "length_ang": 1.722, "bond_order": 0.5, "charge": -0.65, "hydrogen_bonds_accepted": 0, "angle_from_the_leaving_atom": 179}], "other_changing_bonds": [{"atoms": "O5–H17", "length_ang": 1.214, "bond_order": 0.4}, {"atoms": "O8–H17", "length_ang": 1.199, "bond_order": 0.43}]}, {"point": "intermediate 2", "what": "an adduct", "molecules": "Si₂H₇O₄F + 3 H₂O", "free_energy_at_25_C_kJ_per_mol": {"ωB97M-V": 40.4, "PBE0-D3(BJ)": 44.3, "r²SCAN-D4": 38.9, "LC-ωPBE-D3(BJ)": 42.8, "CCSD(T)": 45.6, "ωB97M-V in C-PCM": 40.1}, "energy_without_thermal_terms_by_ωB97M-V_kJ_per_mol": -29.1, "centre": "Si2", "centre's_charge": 1.93, "centre's_neighbours": [{"atoms": "Si2–O5", "group": "OH(Si), which leaves", "length_ang": 1.88, "bond_order": 0.38, "charge": -0.85, "hydrogen_bonds_accepted": 0}, {"atoms": "Si2–O1", "group": "OH", "length_ang": 1.673, "bond_order": 0.68, "charge": -0.88, "hydrogen_bonds_accepted": 1, "angle_from_the_leaving_atom": 87}, {"atoms": "Si2–O3", "group": "OH", "length_ang": 1.662, "bond_order": 0.7, "charge": -0.9, "hydrogen_bonds_accepted": 0, "angle_from_the_leaving_atom": 85}, {"atoms": "Si2–O4", "group": "OH", "length_ang": 1.662, "bond_order": 0.72, "charge": -0.92, "hydrogen_bonds_accepted": 0, "angle_from_the_leaving_atom": 87}, {"atoms": "Si2–F7", "group": "F", "length_ang": 1.701, "bond_order": 0.52, "charge": -0.64, "hydrogen_bonds_accepted": 0, "angle_from_the_leaving_atom": 178}]}, {"point": "saddle 3", "what": "Between the two ends of its descents, Si2–O5 breaks.", "unstable_mode_per_cm": "138i", "that_mode_mostly_changes": ["Si2–O5"], "free_energy_at_25_C_kJ_per_mol": {"ωB97M-V": 37.5, "PBE0-D3(BJ)": 44.7, "r²SCAN-D4": 38.4, "LC-ωPBE-D3(BJ)": 46.5, "CCSD(T)": 41.5, "ωB97M-V in C-PCM": 36.7}, "energy_without_thermal_terms_by_ωB97M-V_kJ_per_mol": -24.5, "note": "By ωB97M-V, with the thermal terms, it lies under a neighbouring minimum, and so is no barrier from that side.", "centre": "Si2", "centre's_charge": 1.96, "centre's_neighbours": [{"atoms": "Si2–O5", "group": "OH(Si), which leaves", "length_ang": 2.288, "bond_order": 0.19, "charge": -0.87, "hydrogen_bonds_accepted": 0}, {"atoms": "Si2–O1", "group": "OH", "length_ang": 1.619, "bond_order": 0.8, "charge": -0.93, "hydrogen_bonds_accepted": 0, "angle_from_the_leaving_atom": 86}, {"atoms": "Si2–O3", "group": "OH", "length_ang": 1.659, "bond_order": 0.7, "charge": -0.89, "hydrogen_bonds_accepted": 1, "angle_from_the_leaving_atom": 81}, {"atoms": "Si2–O4", "group": "OH", "length_ang": 1.646, "bond_order": 0.72, "charge": -0.9, "hydrogen_bonds_accepted": 0, "angle_from_the_leaving_atom": 77}, {"atoms": "Si2–F7", "group": "F", "length_ang": 1.651, "bond_order": 0.57, "charge": -0.62, "hydrogen_bonds_accepted": 0, "angle_from_the_leaving_atom": 176}], "other_imaginary_modes_counted_as_real_per_cm": ["4i"]}, {"point": "the products' complex", "molecules": "SiH₃O₃F + SiH₄O + 3 H₂O", "free_energy_at_25_C_kJ_per_mol": {"ωB97M-V": 11.7, "PBE0-D3(BJ)": 10.1, "r²SCAN-D4": 8.6, "LC-ωPBE-D3(BJ)": 16.8, "CCSD(T)": 10.1, "ωB97M-V in C-PCM": 13.2}, "energy_without_thermal_terms_by_ωB97M-V_kJ_per_mol": -50.3, "centre": "Si2", "centre's_charge": 1.99, "centre's_neighbours": [{"atoms": "Si2–O5", "group": "OH(Si), which leaves", "length_ang": 3.512, "bond_order": 0, "charge": -0.9, "hydrogen_bonds_accepted": 1}, {"atoms": "Si2–O1", "group": "OH", "length_ang": 1.62, "bond_order": 0.78, "charge": -0.94, "hydrogen_bonds_accepted": 0}, {"atoms": "Si2–O3", "group": "OH", "length_ang": 1.627, "bond_order": 0.77, "charge": -0.94, "hydrogen_bonds_accepted": 0}, {"atoms": "Si2–O4", "group": "OH", "length_ang": 1.623, "bond_order": 0.78, "charge": -0.94, "hydrogen_bonds_accepted": 0}, {"atoms": "Si2–F7", "group": "F", "length_ang": 1.611, "bond_order": 0.61, "charge": -0.59, "hydrogen_bonds_accepted": 0}]}], "barrier": {"at_25_C_kJ_per_mol": {"ωB97M-V": 56.7, "PBE0-D3(BJ)": 58.3, "r²SCAN-D4": 49.1, "LC-ωPBE-D3(BJ)": 59.0, "CCSD(T)": 66.8, "ωB97M-V in C-PCM": 67.5}, "range_over_the_methods_kJ_per_mol": 18.4, "that_range_as_percent_of_ωB97M-V's_barrier": 32, "by_ωB97M-V_it_runs": "from the separate reactants to saddle 1", "its_parts_by_ωB97M-V_kJ_per_mol": {"energy_in_a_vacuum": 32.0, "the_continuum": -40.3, "zero_point_energy": 10.4, "thermal_enthalpy": -3.1, "minus_T_times_entropy": 57.7}, "the_same_rise_by_the_structures'_B3LYP-D4_kJ_per_mol": 63.8}, "rates": [{"celsius": 25, "barrier_by_ωB97M-V_kJ_per_mol": 56.7, "log10_of_the_rate_per_second_with_1_mol_per_L_of_etchant": {"ωB97M-V": 2.9, "PBE0-D3(BJ)": 2.6, "r²SCAN-D4": 4.2, "LC-ωPBE-D3(BJ)": 2.5, "CCSD(T)": 1.1, "ωB97M-V in C-PCM": 1.0}, "log10_of_the_dilute_rate_constant_from_the_separate_reactants_by_ωB97M-V_L_per_mol_s": 2.9}, {"celsius": 80, "barrier_by_ωB97M-V_kJ_per_mol": 67.8, "log10_of_the_rate_per_second_with_1_mol_per_L_of_etchant": {"ωB97M-V": 2.8, "PBE0-D3(BJ)": 2.6, "r²SCAN-D4": 4.0, "LC-ωPBE-D3(BJ)": 2.5, "CCSD(T)": 1.3, "ωB97M-V in C-PCM": 1.2}}], "net_reaction": {"about": "That bond's reaction with the neutral reagent, between separate molecules in the continuum with no explicit water, each at 1 mol/L but for water, which is pure. Against eight measured equilibria, ωB97M-V's net reactions are 28 kJ/mol (109%) too favourable for the four in which HF replaces a borate's OH, and 6 (47%) off on average for the rest. Against the NBS tables (Wagman et al., J. Phys. Chem. Ref. Data 11, Suppl. 2, 1982), ωB97M-V in SMD hydrates a lone HF 14 kJ/mol (43%) too weakly, and a water 4 kJ/mol (16%) too strongly, which by itself makes the side with HF too high.", "smiles": "F + O[Si](O)(O)O[SiH3] >> O[SiH3] + O[Si](O)(O)F", "free_energy_at_25_C_kJ_per_mol": {"ωB97M-V": -29.5, "PBE0-D3(BJ)": -27.8, "r²SCAN-D4": -32.4, "LC-ωPBE-D3(BJ)": -26.5, "CCSD(T)": -28.0, "ωB97M-V in C-PCM": -26.4}, "energy_without_thermal_terms_by_ωB97M-V_kJ_per_mol": -22.8}, "other_saddles_or_held_points": {"about": "These are the structures' own B3LYP-D4 energies, with no thermal terms, above the reactants' complex. None is on the paths above.", "list": [{"between": ["intermediate 1", "an adduct"], "is_a_saddle": true, "energy_kJ_per_mol": 25.4, "changing_bonds_ang": ["O–H 1.27", "O–H 1.16"]}]}, "starts_in_the_search": 9114, "series": ["Si–OSiH₃, with OH or F on the centre, in which what changes is the number of F groups on the centre", "Si–OSiH₃, with OH or OSiH₃ on the centre, in which what changes is the number of OSiH₃ groups on the centre", "Si(OH)₂–OSiH₃, with OH or O⁻ on the centre, in which what changes is the number of O⁻ groups on the centre", "Si(OH)₃ bound to another Si through O, in which what changes is the group that leaves", "Si–OSiH₃, with OH or CH₃ on the centre, in which what changes is the number of CH₃ groups on the centre", "Si–OSiH₃, with OH or H on the centre, in which what changes is the number of H groups on the centre", "Si–OSiH₃, with OH or NH₂ on the centre, in which what changes is the number of NH₂ groups on the centre", "Si(OH)₃ bound to SiH₃ through a bridge, in which what changes is the bridge", "Si(OH)₃–OSiH₃ with each etchant"], "structures_ang": {"the separate cluster": ["O -1.291 1.929 0.038", "Si -0.788 0.436 0.470", "O 0.247 0.451 1.739", "O -2.203 -0.311 0.795", "O 0.019 -0.307 -0.720", "Si 1.414 -0.958 -1.309", "H -0.630 2.605 -0.171", "H -0.037 0.858 2.571", "H -2.192 -1.245 1.052", "H 2.207 0.100 -1.977", "H 2.203 -1.549 -0.201", "H 1.050 -2.008 -2.287"], "the reactants' complex": ["O 1.062 -0.766 -0.737", "Si -0.496 -0.265 -0.970", "O -1.377 -0.943 0.213", "O -0.585 1.358 -1.036", "O -1.052 -0.812 -2.390", "Si -1.733 -2.021 -3.274", "F -1.499 0.211 2.585", "O 0.708 1.021 2.753", "O 2.174 -0.980 1.781", "O 0.840 2.858 0.742", "H 1.740 -0.474 -1.367", "H -1.443 -0.519 1.105", "H -0.066 1.906 -0.398", "H -0.774 -3.143 -3.412", "H -2.064 -1.477 -4.610", "H -2.966 -2.503 -2.606", "H -0.476 0.600 2.684", "H 1.294 0.269 2.443", "H 0.803 1.730 2.067", "H 1.800 -1.004 0.870", "H 1.942 -1.835 2.175", "H 0.429 3.715 0.943", "H 1.739 3.072 0.441"], "saddle 1": ["O -0.755 1.441 0.255", "Si -1.395 -0.093 0.415", "O -2.754 -0.274 1.342", "O -0.405 -1.399 0.151", "O -2.152 -0.118 -1.079", "Si -2.089 -0.974 -2.468", "F -0.443 -0.027 2.260", "O 1.972 0.260 2.328", "O 1.281 1.478 -1.593", "O 2.868 0.042 0.015", "H -0.329 1.778 1.057", "H -2.576 -0.265 2.293", "H 0.163 -1.646 0.893", "H -3.060 -0.378 -3.419", "H -2.454 -2.398 -2.249", "H -0.736 -0.926 -3.080", "H 0.930 0.120 2.323", "H 2.371 -0.430 2.886", "H 2.349 0.145 1.336", "H 1.596 2.381 -1.756", "H 0.502 1.575 -0.994", "H 2.313 0.583 -0.618", "H 2.802 -0.875 -0.298"], "intermediate 1": ["O 1.397 0.665 0.054", "Si 0.449 -0.725 0.184", "O -0.951 -0.712 1.120", "O -0.542 -0.216 -1.197", "O 0.942 -2.090 -0.636", "Si 1.941 -3.347 -0.275", "F 1.366 -1.215 1.586", "O -1.771 1.908 -1.105", "O -2.997 1.105 1.037", "O 0.365 3.166 -0.326", "H -2.340 1.756 -0.278", "H -0.784 -0.950 2.044", "H -0.109 -0.339 -2.053", "H 3.320 -2.885 0.024", "H 1.983 -4.221 -1.474", "H 1.432 -4.139 0.872", "H -2.930 1.680 1.815", "H 0.851 3.632 -1.024", "H 2.103 0.706 0.717", "H -1.240 0.958 -1.202", "H -1.029 2.543 -0.833", "H 0.835 2.301 -0.205", "H -2.291 0.419 1.155"], "saddle 2": ["O -0.732 -2.465 -0.746", "Si 0.649 -1.542 -0.907", "O 1.171 -0.991 -2.395", "O 1.420 -1.008 0.487", "O -0.412 -0.063 -0.832", "Si -0.232 1.364 -1.684", "F 1.658 -2.934 -0.993", "O -2.171 -0.082 0.818", "O -1.253 1.536 2.603", "O 1.330 1.327 1.869", "H -0.557 -3.415 -0.691", "H 1.872 -1.520 -2.802", "H 2.129 -1.590 0.797", "H 1.156 1.864 -1.587", "H -0.632 1.207 -3.099", "H -1.150 2.322 -1.023", "H -1.297 -0.100 -0.002", "H -2.258 -0.970 1.205", "H -1.865 0.546 1.564", "H -0.291 1.547 2.347", "H -1.575 2.439 2.453", "H 1.669 2.030 1.295", "H 1.370 0.500 1.324"], "intermediate 2": ["O 1.763 -0.283 -0.543", "Si 1.071 1.032 -1.313", "O 0.045 0.786 -2.597", "O 1.163 2.516 -0.570", "O -0.453 0.711 -0.260", "Si -1.978 0.182 -0.764", "F 2.433 1.296 -2.297", "O -0.069 0.870 2.208", "O -0.424 -1.705 2.821", "O 0.543 -2.535 0.418", "H 2.669 -0.476 -0.825", "H 0.451 0.826 -3.475", "H -0.720 1.437 2.650", "H -1.863 -1.098 -1.488", "H -2.637 1.218 -1.582", "H -2.723 -0.015 0.501", "H -0.137 -2.070 1.943", "H -0.241 -0.059 2.536", "H -0.303 0.808 0.778", "H 0.956 -1.724 0.035", "H -1.362 -1.940 2.900", "H -0.112 -2.821 -0.236", "H 1.930 3.042 -0.839"], "saddle 3": ["O -2.078 -0.202 0.150", "Si -1.326 -0.416 -1.268", "O -0.381 0.832 -1.819", "O -0.893 -1.934 -1.734", "O 0.547 -0.814 -0.015", "Si 1.664 -1.992 -0.400", "F -2.629 -0.197 -2.258", "O -1.053 -0.229 2.647", "O 1.168 1.106 1.717", "O 0.593 2.881 -0.208", "H -1.631 -0.262 1.033", "H -0.748 1.297 -2.588", "H -1.388 -2.308 -2.479", "H 1.123 -3.337 -0.110", "H 2.851 -1.747 0.457", "H 2.065 -1.895 -1.821", "H 0.219 2.188 -0.799", "H -1.638 0.286 3.224", "H -0.252 0.328 2.524", "H 2.085 1.164 2.024", "H 0.832 -0.107 0.631", "H -0.146 3.479 -0.017", "H 1.016 1.879 1.109"], "the products' complex": ["O -2.101 0.657 -0.685", "Si -1.054 1.803 -1.150", "O -0.470 2.623 0.128", "O 0.077 1.251 -2.175", "O 0.353 0.766 1.896", "Si -0.787 -0.223 2.593", "F -1.848 2.930 -1.985", "O 1.183 -1.114 -1.519", "O 2.510 -0.442 0.794", "O -1.474 -1.858 -1.302", "H -1.933 -0.292 -0.948", "H -0.124 2.043 0.853", "H 0.529 0.388 -1.979", "H -2.009 0.596 2.743", "H -0.327 -0.685 3.927", "H -1.052 -1.408 1.743", "H 1.176 0.346 1.532", "H 1.783 -1.535 -2.154", "H 1.715 -0.957 -0.702", "H 2.880 -1.163 1.330", "H 3.255 0.159 0.631", "H -1.783 -2.142 -2.176", "H -0.500 -1.742 -1.398"]}, "run_times": ["search by a learned potential (OrbMol-v2) plus a model of solvation, 3 runs (11 to 23 atoms): 74 to 1,085 s each on 16 vCPUs (AMD EPYC, Intel Xeon).", "convergence of saddles, with the descents to their ends, by B3LYP-D4 in C-PCM water, in PySCF, 5 runs (23 atoms): 326 to 964 s each on 8 vCPUs (AMD EPYC).", "relaxation of the lowest candidates by B3LYP-D4 in C-PCM water, in PySCF, 6 runs (23 atoms): 39 to 707 s each on 8 vCPUs (AMD EPYC, Intel Xeon).", "vibrations by B3LYP-D4 in C-PCM water, in PySCF, 7 runs (23 atoms): 495 to 660 s each on 16 vCPUs (AMD EPYC, Intel Xeon).", "relaxation of the lowest candidates by B3LYP-D4 in C-PCM water, in PySCF, 5 runs (2 to 12 atoms): 12 to 195 s each on 4 vCPUs (AMD EPYC).", "vibrations by B3LYP-D4 in C-PCM water, in PySCF, 5 runs (2 to 12 atoms): 7 to 177 s each on 4 vCPUs (AMD EPYC).", "search by a learned potential (OrbMol-v2) plus a model of solvation, 3 runs (2 to 8 atoms): 11 to 142 s each on 4 vCPUs (AMD EPYC).", "def2-TZVPD single points in PySCF, in four functionals in SMD water, and in ωB97M-V also in C-PCM and a vacuum, 12 runs (2 to 23 atoms): 11 to 822 s each on 4 vCPUs (AMD EPYC)."]}